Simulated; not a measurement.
{"material": "amorphous Sr₀.₈Dy₀.₂O₁.₁ on GaN", "family": "amorphous insulators on GaN and silicon carbide", "design": {"channel": "GaN", "host": "Sr", "guest": "Dy", "share": 0.2, "nitrogen": 0}, "what": "one periodic stack of amorphous Sr₀.₈Dy₀.₂O₁.₁ and GaN(0001), with two interfaces", "formula": "Dy10Ga120Sr40H18N120O64", "method": "Quenched from the melt with the learned potential PET-MAD, and partly relaxed in r²SCAN (our DFT code) with the channel's inner planes held. The barriers use this stack's line-up, HSE06 edges for the channel, and dielectric-dependent PBE0 edges for the vibrating glass. The channel is two mirrored halves, whose backs are capped with hydrogen and face each other across a gap.", "check_against_measurements": {"summary": "Barriers for holes were compared with 18 photoemission values from three groups, mostly of simple oxides on GaN. A change of insulator within one group's values was 0.63 eV off, against 1.03 eV for predicting no change, but among the metal oxides alone it was hardly better than predicting no change. Barriers for electrons failed the same check (1.6 eV off, no better than no change), and oxynitrides, the interface's own dipole and the other properties are unchecked.", "properties": {"barrier for holes": {"bar": "missed, with an error in a change of 0.63 eV, where 0.5 was allowed and predicting no change gives 1.03", "least_change_taken_as_resolved": "0.65 eV"}}, "failed": {"barrier for electrons": "an error in a change of 1.63 eV, against a bar of 0.50 and 1.60 for predicting no change"}}, "known_limit": "Against 12 measured cases on GaN and SiC, ten of this method's conduction edges were within about 0.8 eV, as often high as low. MgO's was about 3 eV too low, and that of an oxide of Al and Ti 1.5 eV too high. So a change in the barrier for electrons between insulators was no better than predicting none. Where our DFT code holds a lanthanide's 4f shell in the core, it uses pslibrary's PAW files with an added f projector. That projector was set by agreement with VASP, so a repeat in VASP isn't wholly independent.", "caveats": ["The learned potential treated Dy as Y. DFT has Dy with its 4f shell in the core, so the edges leave out any 4f levels.", "By our own rule, a cell is partly crystallised if its cations' strongest Bragg peak is over half a perfect crystal's. Glassy ones have 0.15 to 0.4 of it, and some lie between.", "The hybrid's gaps of these glasses can miss those of real films by about 2 eV either way. Silica's is 9.9 eV against a measured 8.9 (Afanas'ev and Stesmans, 2000), and MgO's barriers on GaN are 2.3 eV for holes and 0.1 for electrons, against a measured 1.2 and 2.8 (Supardan and colleagues, 2019)."], "quench_ps": 13.8, "partly_crystallised": false, "strongest_bragg_peak_of_the_cations": 0.376, "barriers_ev": {"electrons": 0.973, "holes": 0.417}, "r2scan_gap_at_one_k_point_ev": 1.528, "largest_force_left_ev_angstrom": 0.509, "structure_from_learned_potential": {"lattice_angstrom": [[9.567, 5.524, 0.0], [-9.567, 5.524, 0.0], [0.0, 0.0, 52.321]], "sites_fractional": [["Ga", 0.0099, 0.4995, 0.5337], ["Ga", 0.1733, 0.8458, 0.5378], ["Ga", 0.9945, 0.9993, 0.5372], ["Ga", 0.1681, 0.347, 0.5342], ["Ga", 0.3171, 0.6462, 0.5355], ["Ga", 0.3268, 0.1909, 0.5368], ["Ga", 0.511, 0.517, 0.5366], ["Ga", 0.6611, 0.8255, 0.528], ["Ga", 0.5002, 0.9966, 0.5399], ["Ga", 0.6594, 0.3283, 0.5384], ["Ga", 0.8433, 0.6661, 0.5358], ["Ga", 0.827, 0.165, 0.537], ["N", 0.1675, 0.6753, 0.5239], ["N", 0.3396, 0.0164, 0.5264], ["N", 0.154, 0.1698, 0.5235], ["N", 0.3412, 0.4996, 0.5218], ["N", 0.4892, 0.8232, 0.5252], ["N", 0.5029, 0.3452, 0.5245], ["N", 0.6794, 0.669, 0.5219], ["N", 0.8272, 0.998, 0.5239], ["N", 0.6608, 0.1623, 0.5248], ["N", 0.8351, 0.4927, 0.5249], ["N", 0.005, 0.8389, 0.5241], ["N", 0.9932, 0.3277, 0.5228], ["Ga", 0.1666, 0.6687, 0.4863], ["Ga", 0.3348, 0.0031, 0.4882], ["Ga", 0.1654, 0.1666, 0.4865], ["Ga", 0.335, 0.4998, 0.4854], ["Ga", 0.4963, 0.8331, 0.4863], ["Ga", 0.5005, 0.3346, 0.4872], ["Ga", 0.6679, 0.6643, 0.4851], ["Ga", 0.8355, 0.0023, 0.4861], ["Ga", 0.6654, 0.1662, 0.4875], ["Ga", 0.8325, 0.4979, 0.487], ["Ga", 0.0011, 0.8343, 0.487], ["Ga", 0.9987, 0.332, 0.4858], ["N", 0.0, 0.5, 0.4744], ["N", 0.1667, 0.8333, 0.4744], ["N", 0.0, 0.0, 0.4744], ["N", 0.1667, 0.3333, 0.4744], ["N", 0.3333, 0.6667, 0.4744], ["N", 0.3333, 0.1667, 0.4744], ["N", 0.5, 0.5, 0.4744], ["N", 0.6667, 0.8333, 0.4744], ["N", 0.5, 0.0, 0.4744], ["N", 0.6667, 0.3333, 0.4744], ["N", 0.8333, 0.6667, 0.4744], ["N", 0.8333, 0.1667, 0.4744], ["Ga", 0.0, 0.5, 0.437], ["Ga", 0.1667, 0.8333, 0.437], ["Ga", 0.0, 0.0, 0.437], ["Ga", 0.1667, 0.3333, 0.437], ["Ga", 0.3333, 0.6667, 0.437], ["Ga", 0.3333, 0.1667, 0.437], ["Ga", 0.5, 0.5, 0.437], ["Ga", 0.6667, 0.8333, 0.437], ["Ga", 0.5, 0.0, 0.437], ["Ga", 0.6667, 0.3333, 0.437], ["Ga", 0.8333, 0.6667, 0.437], ["Ga", 0.8333, 0.1667, 0.437], ["N", 0.1667, 0.6667, 0.4247], ["N", 0.3333, 1.0, 0.4247], ["N", 0.1667, 0.1667, 0.4247], ["N", 0.3333, 0.5, 0.4247], ["N", 0.5, 0.8333, 0.4247], ["N", 0.5, 0.3333, 0.4247], ["N", 0.6667, 0.6667, 0.4247], ["N", 0.8333, 1.0, 0.4247], ["N", 0.6667, 0.1667, 0.4247], ["N", 0.8333, 0.5, 0.4247], ["N", 0.0, 0.8333, 0.4247], ["N", 1.0, 0.3333, 0.4247], ["Ga", 0.1667, 0.6667, 0.3873], ["Ga", 0.3333, 1.0, 0.3873], ["Ga", 0.1667, 0.1667, 0.3873], ["Ga", 0.3333, 0.5, 0.3873], ["Ga", 0.5, 0.8333, 0.3873], ["Ga", 0.5, 0.3333, 0.3873], ["Ga", 0.6667, 0.6667, 0.3873], ["Ga", 0.8333, 1.0, 0.3873], ["Ga", 0.6667, 0.1667, 0.3873], ["Ga", 0.8333, 0.5, 0.3873], ["Ga", 0.0, 0.8333, 0.3873], ["Ga", 1.0, 0.3333, 0.3873], ["N", 0.0, 0.5, 0.3751], ["N", 0.1667, 0.8333, 0.3751], ["N", 0.0, 0.0, 0.3751], ["N", 0.1667, 0.3333, 0.3751], ["N", 0.3333, 0.6667, 0.3751], ["N", 0.3333, 0.1667, 0.3751], ["N", 0.5, 0.5, 0.3751], ["N", 0.6667, 0.8333, 0.3751], ["N", 0.5, 0.0, 0.3751], ["N", 0.6667, 0.3333, 0.3751], ["N", 0.8333, 0.6667, 0.3751], ["N", 0.8333, 0.1667, 0.3751], ["Ga", 0.0, 0.5, 0.3377], ["Ga", 0.1667, 0.8333, 0.3377], ["Ga", 0.0, 0.0, 0.3377], ["Ga", 0.1667, 0.3333, 0.3377], ["Ga", 0.3333, 0.6667, 0.3377], ["Ga", 0.3333, 0.1667, 0.3377], ["Ga", 0.5, 0.5, 0.3377], ["Ga", 0.6667, 0.8333, 0.3377], ["Ga", 0.5, 0.0, 0.3377], ["Ga", 0.6667, 0.3333, 0.3377], ["Ga", 0.8333, 0.6667, 0.3377], ["Ga", 0.8333, 0.1667, 0.3377], ["N", 0.1667, 0.6667, 0.3255], ["N", 0.3333, 1.0, 0.3255], ["N", 0.1667, 0.1667, 0.3255], ["N", 0.3333, 0.5, 0.3255], ["N", 0.5, 0.8333, 0.3255], ["N", 0.5, 0.3333, 0.3255], ["N", 0.6667, 0.6667, 0.3255], ["N", 0.8333, 1.0, 0.3255], ["N", 0.6667, 0.1667, 0.3255], ["N", 0.8333, 0.5, 0.3255], ["N", 0.0, 0.8333, 0.3255], ["N", 1.0, 0.3333, 0.3255], ["H", 0.3333, 1.0, 0.306], ["H", 0.1667, 0.1667, 0.306], ["H", 0.3333, 0.5, 0.306], ["H", 0.5, 0.8333, 0.306], ["H", 0.6667, 0.6667, 0.306], ["H", 0.6667, 0.1667, 0.306], ["H", 0.8333, 0.5, 0.306], ["H", 0.0, 0.8333, 0.306], ["H", 1.0, 0.3333, 0.306], ["Ga", 0.0067, 0.5024, 0.9983], ["Ga", 0.1674, 0.8347, 0.997], ["Ga", 0.9964, 0.9924, 0.9989], ["Ga", 0.152, 0.3186, 0.9959], ["Ga", 0.3395, 0.6798, 0.9991], ["Ga", 0.3419, 0.1742, 0.9965], ["Ga", 0.4948, 0.5062, 0.9985], ["Ga", 0.669, 0.8384, 0.0106], ["Ga", 0.503, 0.0025, 0.0072], ["Ga", 0.677, 0.3345, 0.0001], ["Ga", 0.8349, 0.6626, 0.9981], ["Ga", 0.8157, 0.1463, 1.0], ["N", 0.1707, 0.6717, 0.0117], ["N", 0.3344, 0.0031, 0.0109], ["N", 0.1687, 0.1626, 0.0103], ["N", 0.3241, 0.499, 0.01], ["N", 0.5016, 0.8364, 0.0157], ["N", 0.5066, 0.3415, 0.0106], ["N", 0.6672, 0.6679, 0.0118], ["N", 0.839, 0.0003, 0.015], ["N", 0.666, 0.1684, 0.0147], ["N", 0.8394, 0.5019, 0.0122], ["N", 0.9996, 0.8285, 0.0118], ["N", 0.9886, 0.3233, 0.0103], ["Ga", 0.1665, 0.6675, 0.0488], ["Ga", 0.3301, 0.0003, 0.0494], ["Ga", 0.1674, 0.1669, 0.0482], ["Ga", 0.3309, 0.4989, 0.0482], ["Ga", 0.4973, 0.832, 0.0525], ["Ga", 0.5006, 0.3338, 0.0485], ["Ga", 0.6671, 0.6627, 0.0502], ["Ga", 0.8379, 0.0037, 0.0515], ["Ga", 0.6687, 0.169, 0.0513], ["Ga", 0.8352, 0.5006, 0.0492], ["Ga", 0.9999, 0.8324, 0.0488], ["Ga", 0.9994, 0.3329, 0.0482], ["N", 0.0, 0.5, 0.0619], ["N", 0.1667, 0.8333, 0.0619], ["N", 0.0, 0.0, 0.0619], ["N", 0.1667, 0.3333, 0.0619], ["N", 0.3333, 0.6667, 0.0619], ["N", 0.3333, 0.1667, 0.0619], ["N", 0.5, 0.5, 0.0619], ["N", 0.6667, 0.8333, 0.0619], ["N", 0.5, 0.0, 0.0619], ["N", 0.6667, 0.3333, 0.0619], ["N", 0.8333, 0.6667, 0.0619], ["N", 0.8333, 0.1667, 0.0619], ["Ga", 0.0, 0.5, 0.0993], ["Ga", 0.1667, 0.8333, 0.0993], ["Ga", 0.0, 0.0, 0.0993], ["Ga", 0.1667, 0.3333, 0.0993], ["Ga", 0.3333, 0.6667, 0.0993], ["Ga", 0.3333, 0.1667, 0.0993], ["Ga", 0.5, 0.5, 0.0993], ["Ga", 0.6667, 0.8333, 0.0993], ["Ga", 0.5, 0.0, 0.0993], ["Ga", 0.6667, 0.3333, 0.0993], ["Ga", 0.8333, 0.6667, 0.0993], ["Ga", 0.8333, 0.1667, 0.0993], ["N", 0.1667, 0.6667, 0.1115], ["N", 0.3333, 1.0, 0.1115], ["N", 0.1667, 0.1667, 0.1115], ["N", 0.3333, 0.5, 0.1115], ["N", 0.5, 0.8333, 0.1115], ["N", 0.5, 0.3333, 0.1115], ["N", 0.6667, 0.6667, 0.1115], ["N", 0.8333, 1.0, 0.1115], ["N", 0.6667, 0.1667, 0.1115], ["N", 0.8333, 0.5, 0.1115], ["N", 0.0, 0.8333, 0.1115], ["N", 1.0, 0.3333, 0.1115], ["Ga", 0.1667, 0.6667, 0.1489], ["Ga", 0.3333, 1.0, 0.1489], ["Ga", 0.1667, 0.1667, 0.1489], ["Ga", 0.3333, 0.5, 0.1489], ["Ga", 0.5, 0.8333, 0.1489], ["Ga", 0.5, 0.3333, 0.1489], ["Ga", 0.6667, 0.6667, 0.1489], ["Ga", 0.8333, 1.0, 0.1489], ["Ga", 0.6667, 0.1667, 0.1489], ["Ga", 0.8333, 0.5, 0.1489], ["Ga", 0.0, 0.8333, 0.1489], ["Ga", 1.0, 0.3333, 0.1489], ["N", 0.0, 0.5, 0.1612], ["N", 0.1667, 0.8333, 0.1612], ["N", 0.0, 0.0, 0.1612], ["N", 0.1667, 0.3333, 0.1612], ["N", 0.3333, 0.6667, 0.1612], ["N", 0.3333, 0.1667, 0.1612], ["N", 0.5, 0.5, 0.1612], ["N", 0.6667, 0.8333, 0.1612], ["N", 0.5, 0.0, 0.1612], ["N", 0.6667, 0.3333, 0.1612], ["N", 0.8333, 0.6667, 0.1612], ["N", 0.8333, 0.1667, 0.1612], ["Ga", 0.0, 0.5, 0.1986], ["Ga", 0.1667, 0.8333, 0.1986], ["Ga", 0.0, 0.0, 0.1986], ["Ga", 0.1667, 0.3333, 0.1986], ["Ga", 0.3333, 0.6667, 0.1986], ["Ga", 0.3333, 0.1667, 0.1986], ["Ga", 0.5, 0.5, 0.1986], ["Ga", 0.6667, 0.8333, 0.1986], ["Ga", 0.5, 0.0, 0.1986], ["Ga", 0.6667, 0.3333, 0.1986], ["Ga", 0.8333, 0.6667, 0.1986], ["Ga", 0.8333, 0.1667, 0.1986], ["N", 0.1667, 0.6667, 0.2108], ["N", 0.3333, 1.0, 0.2108], ["N", 0.1667, 0.1667, 0.2108], ["N", 0.3333, 0.5, 0.2108], ["N", 0.5, 0.8333, 0.2108], ["N", 0.5, 0.3333, 0.2108], ["N", 0.6667, 0.6667, 0.2108], ["N", 0.8333, 1.0, 0.2108], ["N", 0.6667, 0.1667, 0.2108], ["N", 0.8333, 0.5, 0.2108], ["N", 0.0, 0.8333, 0.2108], ["N", 1.0, 0.3333, 0.2108], ["H", 0.3333, 1.0, 0.2303], ["H", 0.1667, 0.1667, 0.2303], ["H", 0.3333, 0.5, 0.2303], ["H", 0.5, 0.8333, 0.2303], ["H", 0.6667, 0.6667, 0.2303], ["H", 0.6667, 0.1667, 0.2303], ["H", 0.8333, 0.5, 0.2303], ["H", 0.0, 0.8333, 0.2303], ["H", 1.0, 0.3333, 0.2303], ["O", 0.5623, 0.015, 0.7407], ["O", 0.1507, 0.5497, 0.8517], ["Dy", 0.9508, 0.8817, 0.878], ["O", 0.1051, 0.0746, 0.7895], ["O", 0.8058, 0.4806, 0.7889], ["Sr", 0.4406, 0.4467, 0.709], ["O", 0.0344, 0.5204, 0.9635], ["Sr", 0.7785, 0.7814, 0.7101], ["Sr", 0.6535, 0.8701, 0.7706], ["O", 0.7464, 0.2072, 0.9051], ["O", 0.0935, 0.7715, 0.786], ["O", 0.4764, 0.4672, 0.6279], ["O", 0.4355, 0.7644, 0.7904], ["O", 0.1889, 0.8602, 0.5725], ["Dy", 0.9944, 0.8251, 0.5935], ["O", 0.3886, 0.61, 0.6864], ["O", 0.8375, 0.1674, 0.5715], ["O", 0.6749, 0.5559, 0.6854], ["O", 0.549, 0.3222, 0.7402], ["Sr", 0.2413, 0.0001, 0.6579], ["Sr", 0.7334, 0.0052, 0.8849], ["O", 0.4439, 0.1174, 0.7978], ["Sr", 0.5125, 0.1778, 0.8404], ["O", 0.9969, 0.914, 0.6793], ["O", 0.4438, 0.471, 0.7934], ["Sr", 0.3396, 0.8919, 0.77], ["Dy", 0.5716, 0.393, 0.949], ["O", 0.5585, 0.6895, 0.7367], ["Sr", 0.0298, 0.2401, 0.7685], ["Sr", 0.1268, 0.7667, 0.7089], ["O", 0.7943, 0.7802, 0.7882], ["Sr", 0.0922, 0.3743, 0.8836], ["Sr", 0.3375, 0.2354, 0.7734], ["O", 0.3239, 0.9741, 0.8574], ["O", 0.9725, 0.9867, 0.5722], ["Dy", 0.4323, 0.617, 0.6469], ["O", 0.1068, 0.4767, 0.7889], ["Sr", 0.8343, 0.9522, 0.6523], ["O", 0.3708, 0.9211, 0.6885], ["O", 0.6983, 0.317, 0.9656], ["Sr", 0.778, 0.1248, 0.7171], ["Sr", 0.3154, 0.5739, 0.8183], ["Sr", 0.1724, 0.7471, 0.8773], ["O", 0.3536, 0.2086, 0.6879], ["O", 0.3741, 0.1969, 0.9615], ["Sr", 0.7159, 0.7989, 0.9538], ["Sr", 0.3877, 0.1042, 0.588], ["O", 0.9091, 0.6779, 0.7385], ["Dy", 0.7735, 0.4039, 0.8918], ["Dy", 0.9927, 0.5589, 0.7655], ["O", 0.2274, 0.3216, 0.7403], ["O", 0.8079, 0.6335, 0.9629], ["Sr", 0.3366, 0.4579, 0.5917], ["Sr", 0.5703, 0.0179, 0.659], ["Sr", 0.1269, 0.1115, 0.7131], ["Sr", 0.8854, 0.2822, 0.9461], ["O", 0.5043, 0.5347, 0.9634], ["Sr", 0.9622, 0.5249, 0.8267], ["Sr", 0.6682, 0.862, 0.5907], ["Sr", 0.6544, 0.5555, 0.767], ["Sr", 0.5195, 0.9591, 0.9431], ["Dy", 0.9913, 0.8838, 0.7669], ["Sr", 0.7138, 0.2169, 0.6042], ["Sr", 0.5615, 0.34, 0.6563], ["O", 0.0388, 0.834, 0.9103], ["O", 0.6748, 0.9176, 0.6887], ["Sr", 0.2788, 0.5234, 0.9461], ["O", 0.6188, 0.3065, 0.5725], ["O", 0.304, 0.4946, 0.9025], ["O", 0.5352, 0.6129, 0.5679], ["O", 0.2633, 0.7086, 0.7359], ["Sr", 0.887, 0.6701, 0.6541], ["O", 0.612, 0.8422, 0.9176], ["Dy", 0.4554, 0.7914, 0.7107], ["O", 0.647, 0.213, 0.6904], ["O", 0.1632, 0.8517, 0.9623], ["Sr", 0.6596, 0.2444, 0.7711], ["O", 0.3996, 0.7504, 0.967], ["O", 0.7415, 0.392, 0.8509], ["O", 0.9908, 0.762, 0.8477], ["O", 0.9846, 0.5287, 0.9073], ["O", 0.8825, 0.1673, 0.6306], ["O", 0.7901, 0.4381, 0.6288], ["O", 0.1205, 0.2926, 0.9615], ["O", 0.7223, 0.0546, 0.9699], ["Sr", 0.5453, 0.6187, 0.896], ["Sr", 0.1438, 0.0591, 0.9405], ["Sr", 0.6728, 0.5181, 0.5981], ["Sr", 1.0, 0.4355, 0.6474], ["O", 0.7322, 0.7767, 0.8662], ["O", 0.9475, 0.9593, 0.9657], ["O", 0.8136, 0.7928, 0.6181], ["O", 0.8805, 0.3358, 0.7457], ["O", 0.9847, 0.5668, 0.6814], ["Sr", 0.1766, 0.9438, 0.8209], ["Dy", 0.4502, 0.1202, 0.7146], ["Dy", 0.998, 0.6736, 0.9413], ["O", 0.1781, 0.4935, 0.5596], ["O", 0.2951, 0.2464, 0.5694], ["O", 0.8585, 0.6542, 0.5698], ["O", 0.5288, 0.8225, 0.628], ["O", 0.4619, 0.1117, 0.6304], ["O", 0.9791, 0.0887, 0.8841], ["Sr", 0.0227, 0.1931, 0.5941], ["O", 0.6279, 0.4559, 0.91], ["Sr", 0.324, 0.5586, 0.7597], ["O", 0.2368, 0.5454, 0.6251], ["Sr", 0.7548, 0.6599, 0.8284], ["Sr", 0.788, 0.4486, 0.71], ["Sr", 0.2944, 0.7779, 0.6065], ["O", 0.5054, 0.9673, 0.5745], ["O", 0.9014, 0.0039, 0.7408], ["O", 0.1161, 0.8182, 0.6262], ["O", 0.2342, 0.0042, 0.7366]]}, "structure_after_r2scan": {"lattice_angstrom": [[9.567, 5.524, 0.0], [-9.567, 5.524, 0.0], [0.0, 0.0, 52.321]], "sites_fractional": [["Ga", 0.0131, 0.502, 0.5351], ["Ga", 0.1711, 0.841, 0.5377], ["Ga", 0.9957, 0.9986, 0.5382], ["Ga", 0.1669, 0.3441, 0.5331], ["Ga", 0.3169, 0.6483, 0.5356], ["Ga", 0.3287, 0.185, 0.5377], ["Ga", 0.51, 0.5141, 0.5367], ["Ga", 0.6645, 0.8292, 0.5288], ["Ga", 0.5041, 0.9962, 0.5396], ["Ga", 0.6586, 0.3257, 0.5388], ["Ga", 0.8412, 0.6628, 0.5362], ["Ga", 0.8327, 0.1706, 0.5375], ["N", 0.1676, 0.675, 0.523], ["N", 0.3397, 0.0126, 0.5267], ["N", 0.1564, 0.1682, 0.5239], ["N", 0.3398, 0.4992, 0.5222], ["N", 0.4909, 0.8225, 0.5249], ["N", 0.5017, 0.3427, 0.5245], ["N", 0.6781, 0.6695, 0.5226], ["N", 0.8306, 0.0012, 0.5244], ["N", 0.664, 0.1626, 0.5247], ["N", 0.8357, 0.4911, 0.5252], ["N", 0.0029, 0.8368, 0.5244], ["N", 0.9978, 0.3328, 0.5226], ["Ga", 0.1662, 0.6684, 0.4861], ["Ga", 0.3348, 0.0026, 0.4884], ["Ga", 0.1655, 0.1661, 0.4868], ["Ga", 0.335, 0.5, 0.4856], ["Ga", 0.4964, 0.8327, 0.4865], ["Ga", 0.5003, 0.3343, 0.4874], ["Ga", 0.6681, 0.6647, 0.4855], ["Ga", 0.8359, 0.0028, 0.4865], ["Ga", 0.666, 0.1664, 0.4876], ["Ga", 0.8329, 0.4975, 0.4875], ["Ga", 0.0008, 0.834, 0.4873], ["Ga", 0.999, 0.333, 0.4858], ["N", 0.0, 0.5, 0.4744], ["N", 0.1667, 0.8333, 0.4744], ["N", 0.0, 0.0, 0.4744], ["N", 0.1667, 0.3333, 0.4744], ["N", 0.3333, 0.6667, 0.4744], ["N", 0.3333, 0.1667, 0.4744], ["N", 0.5, 0.5, 0.4744], ["N", 0.6667, 0.8333, 0.4744], ["N", 0.5, 0.0, 0.4744], ["N", 0.6667, 0.3333, 0.4744], ["N", 0.8333, 0.6667, 0.4744], ["N", 0.8333, 0.1667, 0.4744], ["Ga", 0.0, 0.5, 0.437], ["Ga", 0.1667, 0.8333, 0.437], ["Ga", 0.0, 0.0, 0.437], ["Ga", 0.1667, 0.3333, 0.437], ["Ga", 0.3333, 0.6667, 0.437], ["Ga", 0.3333, 0.1667, 0.437], ["Ga", 0.5, 0.5, 0.437], ["Ga", 0.6667, 0.8333, 0.437], ["Ga", 0.5, 0.0, 0.437], ["Ga", 0.6667, 0.3333, 0.437], ["Ga", 0.8333, 0.6667, 0.437], ["Ga", 0.8333, 0.1667, 0.437], ["N", 0.1667, 0.6667, 0.4247], ["N", 0.3333, 1.0, 0.4247], ["N", 0.1667, 0.1667, 0.4247], ["N", 0.3333, 0.5, 0.4247], ["N", 0.5, 0.8333, 0.4247], ["N", 0.5, 0.3333, 0.4247], ["N", 0.6667, 0.6667, 0.4247], ["N", 0.8333, 1.0, 0.4247], ["N", 0.6667, 0.1667, 0.4247], ["N", 0.8333, 0.5, 0.4247], ["N", 0.0, 0.8333, 0.4247], ["N", 1.0, 0.3333, 0.4247], ["Ga", 0.1667, 0.6667, 0.3873], ["Ga", 0.3333, 1.0, 0.3873], ["Ga", 0.1667, 0.1667, 0.3873], ["Ga", 0.3333, 0.5, 0.3873], ["Ga", 0.5, 0.8333, 0.3873], ["Ga", 0.5, 0.3333, 0.3873], ["Ga", 0.6667, 0.6667, 0.3873], ["Ga", 0.8333, 1.0, 0.3873], ["Ga", 0.6667, 0.1667, 0.3873], ["Ga", 0.8333, 0.5, 0.3873], ["Ga", 0.0, 0.8333, 0.3873], ["Ga", 1.0, 0.3333, 0.3873], ["N", 0.0, 0.5, 0.3751], ["N", 0.1667, 0.8333, 0.3751], ["N", 0.0, 0.0, 0.3751], ["N", 0.1667, 0.3333, 0.3751], ["N", 0.3333, 0.6667, 0.3751], ["N", 0.3333, 0.1667, 0.3751], ["N", 0.5, 0.5, 0.3751], ["N", 0.6667, 0.8333, 0.3751], ["N", 0.5, 0.0, 0.3751], ["N", 0.6667, 0.3333, 0.3751], ["N", 0.8333, 0.6667, 0.3751], ["N", 0.8333, 0.1667, 0.3751], ["Ga", 0.0, 0.5, 0.3377], ["Ga", 0.1667, 0.8333, 0.3377], ["Ga", 0.0, 0.0, 0.3377], ["Ga", 0.1667, 0.3333, 0.3377], ["Ga", 0.3333, 0.6667, 0.3377], ["Ga", 0.3333, 0.1667, 0.3377], ["Ga", 0.5, 0.5, 0.3377], ["Ga", 0.6667, 0.8333, 0.3377], ["Ga", 0.5, 0.0, 0.3377], ["Ga", 0.6667, 0.3333, 0.3377], ["Ga", 0.8333, 0.6667, 0.3377], ["Ga", 0.8333, 0.1667, 0.3377], ["N", 0.1667, 0.6667, 0.3255], ["N", 0.3333, 1.0, 0.3255], ["N", 0.1667, 0.1667, 0.3255], ["N", 0.3333, 0.5, 0.3255], ["N", 0.5, 0.8333, 0.3255], ["N", 0.5, 0.3333, 0.3255], ["N", 0.6667, 0.6667, 0.3255], ["N", 0.8333, 1.0, 0.3255], ["N", 0.6667, 0.1667, 0.3255], ["N", 0.8333, 0.5, 0.3255], ["N", 0.0, 0.8333, 0.3255], ["N", 1.0, 0.3333, 0.3255], ["H", 0.3333, 1.0, 0.306], ["H", 0.1667, 0.1667, 0.306], ["H", 0.3333, 0.5, 0.306], ["H", 0.5, 0.8333, 0.306], ["H", 0.6667, 0.6667, 0.306], ["H", 0.6667, 0.1667, 0.306], ["H", 0.8333, 0.5, 0.306], ["H", 0.0, 0.8333, 0.306], ["H", 1.0, 0.3333, 0.306], ["Ga", 0.0082, 0.5033, 0.9993], ["Ga", 0.1692, 0.8355, 0.9969], ["Ga", 0.9958, 0.9942, 0.9986], ["Ga", 0.1553, 0.3198, 0.996], ["Ga", 0.3401, 0.6817, 0.999], ["Ga", 0.3417, 0.1691, 0.9963], ["Ga", 0.4954, 0.5053, 0.9989], ["Ga", 0.6679, 0.8402, 0.0101], ["Ga", 0.5195, 0.0036, 0.0012], ["Ga", 0.6784, 0.3359, 0.0006], ["Ga", 0.8371, 0.6639, 0.9988], ["Ga", 0.8134, 0.1486, 0.0028], ["N", 0.1712, 0.6723, 0.012], ["N", 0.3431, 0.0017, 0.0095], ["N", 0.1698, 0.1622, 0.0102], ["N", 0.3248, 0.4996, 0.01], ["N", 0.5006, 0.8354, 0.0157], ["N", 0.5061, 0.3404, 0.0103], ["N", 0.6685, 0.6694, 0.0116], ["N", 0.8392, 0.0013, 0.0152], ["N", 0.6656, 0.1723, 0.0157], ["N", 0.8412, 0.5035, 0.0126], ["N", 0.001, 0.8315, 0.0117], ["N", 0.9905, 0.3233, 0.0105], ["Ga", 0.1671, 0.6683, 0.0489], ["Ga", 0.3339, 0.0002, 0.048], ["Ga", 0.1677, 0.1665, 0.048], ["Ga", 0.3308, 0.4995, 0.0481], ["Ga", 0.4968, 0.8331, 0.0519], ["Ga", 0.5002, 0.3333, 0.0484], ["Ga", 0.6672, 0.6635, 0.05], ["Ga", 0.8375, 0.0029, 0.0517], ["Ga", 0.6662, 0.1677, 0.0514], ["Ga", 0.8349, 0.5004, 0.0494], ["Ga", 0.0006, 0.8331, 0.0487], ["Ga", 0.9996, 0.3328, 0.0485], ["N", 0.0, 0.5, 0.0619], ["N", 0.1667, 0.8333, 0.0619], ["N", 0.0, 0.0, 0.0619], ["N", 0.1667, 0.3333, 0.0619], ["N", 0.3333, 0.6667, 0.0619], ["N", 0.3333, 0.1667, 0.0619], ["N", 0.5, 0.5, 0.0619], ["N", 0.6667, 0.8333, 0.0619], ["N", 0.5, 0.0, 0.0619], ["N", 0.6667, 0.3333, 0.0619], ["N", 0.8333, 0.6667, 0.0619], ["N", 0.8333, 0.1667, 0.0619], ["Ga", 0.0, 0.5, 0.0993], ["Ga", 0.1667, 0.8333, 0.0993], ["Ga", 0.0, 0.0, 0.0993], ["Ga", 0.1667, 0.3333, 0.0993], ["Ga", 0.3333, 0.6667, 0.0993], ["Ga", 0.3333, 0.1667, 0.0993], ["Ga", 0.5, 0.5, 0.0993], ["Ga", 0.6667, 0.8333, 0.0993], ["Ga", 0.5, 0.0, 0.0993], ["Ga", 0.6667, 0.3333, 0.0993], ["Ga", 0.8333, 0.6667, 0.0993], ["Ga", 0.8333, 0.1667, 0.0993], ["N", 0.1667, 0.6667, 0.1115], ["N", 0.3333, 1.0, 0.1115], ["N", 0.1667, 0.1667, 0.1115], ["N", 0.3333, 0.5, 0.1115], ["N", 0.5, 0.8333, 0.1115], ["N", 0.5, 0.3333, 0.1115], ["N", 0.6667, 0.6667, 0.1115], ["N", 0.8333, 1.0, 0.1115], ["N", 0.6667, 0.1667, 0.1115], ["N", 0.8333, 0.5, 0.1115], ["N", 0.0, 0.8333, 0.1115], ["N", 1.0, 0.3333, 0.1115], ["Ga", 0.1667, 0.6667, 0.1489], ["Ga", 0.3333, 1.0, 0.1489], ["Ga", 0.1667, 0.1667, 0.1489], ["Ga", 0.3333, 0.5, 0.1489], ["Ga", 0.5, 0.8333, 0.1489], ["Ga", 0.5, 0.3333, 0.1489], ["Ga", 0.6667, 0.6667, 0.1489], ["Ga", 0.8333, 1.0, 0.1489], ["Ga", 0.6667, 0.1667, 0.1489], ["Ga", 0.8333, 0.5, 0.1489], ["Ga", 0.0, 0.8333, 0.1489], ["Ga", 1.0, 0.3333, 0.1489], ["N", 0.0, 0.5, 0.1612], ["N", 0.1667, 0.8333, 0.1612], ["N", 0.0, 0.0, 0.1612], ["N", 0.1667, 0.3333, 0.1612], ["N", 0.3333, 0.6667, 0.1612], ["N", 0.3333, 0.1667, 0.1612], ["N", 0.5, 0.5, 0.1612], ["N", 0.6667, 0.8333, 0.1612], ["N", 0.5, 0.0, 0.1612], ["N", 0.6667, 0.3333, 0.1612], ["N", 0.8333, 0.6667, 0.1612], ["N", 0.8333, 0.1667, 0.1612], ["Ga", 0.0, 0.5, 0.1986], ["Ga", 0.1667, 0.8333, 0.1986], ["Ga", 0.0, 0.0, 0.1986], ["Ga", 0.1667, 0.3333, 0.1986], ["Ga", 0.3333, 0.6667, 0.1986], ["Ga", 0.3333, 0.1667, 0.1986], ["Ga", 0.5, 0.5, 0.1986], ["Ga", 0.6667, 0.8333, 0.1986], ["Ga", 0.5, 0.0, 0.1986], ["Ga", 0.6667, 0.3333, 0.1986], ["Ga", 0.8333, 0.6667, 0.1986], ["Ga", 0.8333, 0.1667, 0.1986], ["N", 0.1667, 0.6667, 0.2108], ["N", 0.3333, 1.0, 0.2108], ["N", 0.1667, 0.1667, 0.2108], ["N", 0.3333, 0.5, 0.2108], ["N", 0.5, 0.8333, 0.2108], ["N", 0.5, 0.3333, 0.2108], ["N", 0.6667, 0.6667, 0.2108], ["N", 0.8333, 1.0, 0.2108], ["N", 0.6667, 0.1667, 0.2108], ["N", 0.8333, 0.5, 0.2108], ["N", 0.0, 0.8333, 0.2108], ["N", 1.0, 0.3333, 0.2108], ["H", 0.3333, 1.0, 0.2303], ["H", 0.1667, 0.1667, 0.2303], ["H", 0.3333, 0.5, 0.2303], ["H", 0.5, 0.8333, 0.2303], ["H", 0.6667, 0.6667, 0.2303], ["H", 0.6667, 0.1667, 0.2303], ["H", 0.8333, 0.5, 0.2303], ["H", 0.0, 0.8333, 0.2303], ["H", 1.0, 0.3333, 0.2303], ["O", 0.5394, 0.9626, 0.7412], ["O", 0.1321, 0.5007, 0.8526], ["Dy", 0.0029, 0.8862, 0.8765], ["O", 0.0805, 0.0142, 0.7904], ["O", 0.7821, 0.4237, 0.7905], ["Sr", 0.4215, 0.3965, 0.7097], ["O", 0.036, 0.5162, 0.9648], ["Sr", 0.7547, 0.7268, 0.711], ["Sr", 0.6267, 0.8158, 0.7698], ["O", 0.7184, 0.1612, 0.9113], ["O", 0.0701, 0.7174, 0.7851], ["O", 0.4551, 0.4327, 0.6278], ["O", 0.4121, 0.7106, 0.7911], ["O", 0.1751, 0.838, 0.5725], ["Dy", 0.9789, 0.8087, 0.5937], ["O", 0.3595, 0.5516, 0.687], ["O", 0.8628, 0.1994, 0.5713], ["O", 0.6568, 0.5062, 0.6864], ["O", 0.5279, 0.2672, 0.7413], ["Sr", 0.2259, 0.95, 0.6586], ["Sr", 0.7689, 0.9955, 0.8882], ["O", 0.4168, 0.0608, 0.8003], ["Sr", 0.4762, 0.1433, 0.843], ["O", 0.9803, 0.866, 0.6801], ["O", 0.4108, 0.4111, 0.7935], ["Sr", 0.317, 0.8368, 0.7693], ["Dy", 0.5618, 0.3779, 0.9495], ["O", 0.5331, 0.6351, 0.7368], ["Sr", 0.0061, 0.184, 0.7689], ["Sr", 0.1055, 0.7167, 0.71], ["O", 0.7715, 0.7318, 0.7881], ["Sr", 0.1127, 0.3516, 0.8868], ["Sr", 0.3124, 0.1775, 0.7734], ["O", 0.2672, 0.9519, 0.8612], ["O", 0.9697, 0.9794, 0.5731], ["Dy", 0.3796, 0.5555, 0.6468], ["O", 0.0817, 0.4204, 0.7894], ["Sr", 0.8187, 0.9061, 0.6544], ["O", 0.3511, 0.8708, 0.6889], ["O", 0.7001, 0.3166, 0.9662], ["Sr", 0.7536, 0.0706, 0.7176], ["Sr", 0.2887, 0.5163, 0.8181], ["Sr", 0.1493, 0.6939, 0.878], ["O", 0.3354, 0.1586, 0.6886], ["O", 0.3663, 0.1865, 0.9611], ["Sr", 0.7077, 0.7845, 0.9554], ["Sr", 0.3706, 0.0683, 0.5889], ["O", 0.8845, 0.6235, 0.7394], ["Dy", 0.7578, 0.3565, 0.8949], ["Dy", 0.9656, 0.5024, 0.7667], ["O", 0.2054, 0.2663, 0.7411], ["O", 0.8086, 0.6322, 0.9636], ["Sr", 0.3242, 0.4285, 0.5906], ["Sr", 0.5489, 0.9699, 0.6579], ["Sr", 0.1094, 0.06, 0.7135], ["Sr", 0.893, 0.2818, 0.9479], ["O", 0.504, 0.5279, 0.9636], ["Sr", 0.9325, 0.463, 0.8288], ["Sr", 0.6334, 0.819, 0.5939], ["Sr", 0.629, 0.499, 0.7695], ["Sr", 0.5241, 0.9567, 0.9386], ["Dy", 0.9664, 0.8282, 0.7665], ["Sr", 0.6951, 0.1882, 0.6023], ["Sr", 0.5402, 0.2983, 0.6565], ["O", 0.0365, 0.8009, 0.9094], ["O", 0.6503, 0.8641, 0.6885], ["Sr", 0.2889, 0.5269, 0.9458], ["O", 0.6072, 0.2914, 0.5722], ["O", 0.3279, 0.5071, 0.902], ["O", 0.527, 0.5919, 0.5691], ["O", 0.2454, 0.6578, 0.7357], ["Sr", 0.8698, 0.627, 0.6547], ["O", 0.6207, 0.8284, 0.9178], ["Dy", 0.4316, 0.7371, 0.7101], ["O", 0.6303, 0.1631, 0.6903], ["O", 0.145, 0.8389, 0.9624], ["Sr", 0.6354, 0.1874, 0.7725], ["O", 0.3972, 0.7511, 0.9666], ["O", 0.721, 0.3193, 0.8548], ["O", 0.9811, 0.7074, 0.8477], ["O", 0.972, 0.4801, 0.9098], ["O", 0.831, 0.1039, 0.631], ["O", 0.7676, 0.399, 0.6296], ["O", 0.125, 0.2969, 0.9615], ["O", 0.6741, 0.0293, 0.9761], ["Sr", 0.5689, 0.6152, 0.8959], ["Sr", 0.1325, 0.044, 0.9392], ["Sr", 0.6607, 0.4953, 0.5992], ["Sr", 0.9537, 0.371, 0.6498], ["O", 0.7753, 0.7931, 0.8674], ["O", 0.9378, 0.9674, 0.9657], ["O", 0.7942, 0.7596, 0.6183], ["O", 0.8539, 0.2803, 0.7469], ["O", 0.9623, 0.521, 0.6817], ["Sr", 0.1638, 0.8894, 0.819], ["Dy", 0.4321, 0.0695, 0.7149], ["Dy", 0.9887, 0.6552, 0.9422], ["O", 0.1841, 0.5142, 0.5609], ["O", 0.2912, 0.2214, 0.5706], ["O", 0.8463, 0.6389, 0.5702], ["O", 0.4628, 0.7529, 0.6262], ["O", 0.4447, 0.0772, 0.6313], ["O", 0.0154, 0.0791, 0.892], ["Sr", 0.0057, 0.1735, 0.5986], ["O", 0.6254, 0.4324, 0.9106], ["Sr", 0.2983, 0.5034, 0.7597], ["O", 0.1818, 0.4632, 0.625], ["Sr", 0.764, 0.6577, 0.8305], ["Sr", 0.7663, 0.3974, 0.7111], ["Sr", 0.2333, 0.6995, 0.6041], ["O", 0.5173, 0.966, 0.5737], ["O", 0.8814, 0.9506, 0.7411], ["O", 0.0912, 0.7784, 0.6256], ["O", 0.2178, 0.9548, 0.737]]}, "definitions": "The barrier for holes is the channel's valence edge less the insulator's, and that for electrons is the insulator's conduction edge less the channel's. By our own rule, the glass's valence edge passes over one filled level for every 20 anions, which in oxides usually puts it 0.2 to 0.7 eV under the highest, and with nitrogen can put it further. Its conduction edge passes over up to as many empty levels that are spread over fewer than ten atoms.", "run_times": ["r²SCAN and HSE06 on the channel's crystal in our DFT code (4 atoms): 11 s on 16 vCPUs (Intel Xeon).", "melt, quench and vibrations of the glass with PET-MAD, 6 runs (105 atoms): 1,818 to 2,003 s each on 4 vCPUs (AMD EPYC).", "r²SCAN relaxation of the glass in our DFT code, 6 runs (105 atoms): 245 to 2,579 s each on 16 vCPUs (Intel Xeon).", "levels of the glass in our DFT code, once with HSE06 and twice with dielectric-dependent PBE0, 6 runs (105 atoms): 452 to 1,452 s each on 16 vCPUs (Intel Xeon).", "melt and quench of the insulator on the channel with PET-MAD, 10 runs (282 atoms): 1,209 to 2,496 s each on 16 vCPUs (AMD EPYC).", "r²SCAN relaxation of the stack in our DFT code, 10 runs (372 atoms): 518 to 2,574 s each on 16 vCPUs (Intel Xeon)."]}